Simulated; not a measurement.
{"formula": "C10H19NO6", "space_group": "P1", "property": "orbital make-up of the electronic states", "method": {"name": "r²SCAN+rVV10, with Löwdin's projections of the states", "program": "our DFT code", "known_error": "In our tests on 61 crystals, our DFT code and VASP agreed within 0.05 eV on a centre and 1 point on a share nine times in ten, but another choice of orbitals often changes a share by 10 to 60% of itself, and typically moves a centre by 0.1 eV, or by 0.3 for an early metal's d and 0.7 for a metal's p."}, "notes": ["Our DFT code projects the states on free atoms' orbitals, made orthogonal by Löwdin's method, and our own script averages over energy, so counts and shares are approximate.", "A shell's centre is the mean energy of the middle 80% of its filled states, over all its element's atoms, and its marks are the means around their 10% and 90% points. Its count includes its share of the bonds, so a formally empty shell has one too.", "Energies are from the valence-band top, and states are counted down to −12 eV. A shell may have gaps between its marks, so its centre is a mean and needn't be a level. Weight in a distant band can pull a mark far out, and the centre too.", "The shares of the highest filled and the lowest empty state are means over any states that are degenerate with them. Those within 0.3 eV can differ, since a flatter band nearby can outweigh that state.", "The rest of the states lies in shells that aren't named, such as most elements' outer s, or in no orbital, as between the atoms.", "The remaining notes are on the crystal's structure and ground state.", "In a crystal of molecules, the gap in r²SCAN+rVV10 was typically 35 to 45% narrower than by G₀W₀ in our tests."], "caution": "Some of these results are doubtful; see the notes after them.", "structure": {"cell": {"a": 5.168, "b": 5.448, "c": 10.159, "alpha": 103.12, "beta": 91, "gamma": 104.83}, "sites": [["C", "1a", 0, 0, 0], ["C", "1a", 0.0028, 0.074, 0.2921], ["C", "1a", 0.0894, 0.3086, 0.2299], ["C", "1a", 0.1123, 0.8995, 0.8662], ["C", "1a", 0.2033, 0.2353, 0.0929], ["C", "1a", 0.5637, 0.3379, 0.6639], ["C", "1a", 0.7361, 0.6184, 0.5234], ["C", "1a", 0.7932, 0.4794, 0.7705], ["C", "1a", 0.8157, 0.851, 0.1902], ["C", "1a", 0.9713, 0.7614, 0.626], ["H", "1a", 0.0347, 0.9651, 0.6188], ["H", "1a", 0.1399, 0.6736, 0.6009], ["H", "1a", 0.1354, 0.54, 0.0414], ["H", "1a", 0.2243, 0.0722, 0.8343], ["H", "1a", 0.2508, 0.7842, 0.8826], ["H", "1a", 0.2654, 0.6784, 0.3158], ["H", "1a", 0.3569, 0.1457, 0.392], ["H", "1a", 0.3865, 0.176, 0.1079], ["H", "1a", 0.3915, 0.4205, 0.6862], ["H", "1a", 0.5027, 0.1303, 0.663], ["H", "1a", 0.5735, 0.7152, 0.5395], ["H", "1a", 0.6298, 0.9019, 0.1706], ["H", "1a", 0.7024, 0.9679, 0.8814], ["H", "1a", 0.7237, 0.4723, 0.8707], ["H", "1a", 0.7593, 0.6724, 0.2261], ["H", "1a", 0.7961, 0.6141, 0.4211], ["H", "1a", 0.8954, 0.1285, 0.3819], ["H", "1a", 0.9083, 0.3711, 0.2123], ["H", "1a", 0.9555, 0.3799, 0.7559], ["O", "1a", 0.2318, -0.0036, 0.3306], ["O", "1a", 0.2758, 0.4484, 0.0315], ["O", "1a", 0.2789, 0.5066, 0.324], ["O", "1a", 0.6363, 0.3521, 0.5305], ["O", "1a", 0.7696, 0.0751, 0.9728], ["O", "1a", 0.9381, 0.7885, 0.0665], ["N", "1a", 0.8941, 0.7524, 0.7628]], "relaxed_in": "r²SCAN+rVV10", "starting_structure": "a measured one from the Crystallography Open Database"}, "values": {"filled_shells": {"C 2p": {"electrons_per_atom": 2.7, "centre_eV": -5.49, "lower_mark_eV": -9.2, "upper_mark_eV": -2.1}, "H 1s": {"electrons_per_atom": 0.7, "centre_eV": -5.54, "lower_mark_eV": -10.2, "upper_mark_eV": -1.8}, "O 2p": {"electrons_per_atom": 4.7, "centre_eV": -3.82, "lower_mark_eV": -8.5, "upper_mark_eV": -0.8}, "N 2p": {"electrons_per_atom": 3.5, "centre_eV": -3.98, "lower_mark_eV": -9.6, "upper_mark_eV": -0.2}}, "shares_within_0.3_eV_of_the_valence_band_top_percent": {"O 2p": 41, "N 2p": 23, "C 2p": 20, "H 1s": 11, "the rest": 5}, "shares_within_0.3_eV_of_the_conduction_band_bottom_percent": {"H 1s": 40, "C 2p": 22, "O 2p": 2, "N 2p": 1, "the rest": 34}, "shares_of_the_highest_filled_state_percent": {"O 2p": 34, "N 2p": 28, "C 2p": 19, "H 1s": 13, "the rest": 5}, "shares_of_the_lowest_empty_state_percent": {"H 1s": 42, "C 2p": 21, "O 2p": 2, "N 2p": 2, "the rest": 34}}, "ground_state": {"method": "r²SCAN+rVV10", "program": "our DFT code", "energy_above_hull_meV_per_atom": 200, "magnetic_order": "none"}, "notes_on_the_results": {"notes": ["What a shell has below the lowest energy that is counted, as in the 2s bands of N, O and F, is left out, so its count can be short. That limit may run through a band here, so the marks and centres of H 1s may depend on it."]}, "run_times": {"this_property": ["Our DFT code, r²SCAN+rVV10 single point with density of states (36 atoms, 75 k-points, 726-point k-mesh for the density of states): 2.1 min on 16 vCPUs (Intel Xeon)."]}}